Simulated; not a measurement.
{"material": "amorphous SiO₂/largely crystalline HfO₂ with an oxide layer of 50% Dy and 50% Sr", "family": "dipole layers between amorphous silica and largely crystalline hafnia", "design": {"dopant": "Dy", "codopant": "Sr", "share": 50}, "added_cations_1e14_per_cm2": {"Dy": 3.63, "Sr": 3.63}, "method": "Learned potentials made this structure. NEP89 quenched the two films, and PET-MAD relaxed them, and then, with every mass set to 25 u, melted the middle of the stack at 5000 K, held it at 3200 K for 4.5 ps, cooled it to 1400 K in 9 ps and then to 100 K, and relaxed it. r²SCAN in our DFT code at 500 eV (PAW, Γ point, dipole correction) then relaxed it for up to 12 steps, towards 0.12 eV/Å. Atoms tagged 0 stayed where the potentials put them, and those tagged 2 moved as one body. The undoped stacks' and crystalline oxides' values were calculated beforehand in our DFT code, with the same PAW files. A threshold shift is the vacuum step of a blank, which is the same stack with a layer of HfO₂, less this stack's. The learned potential is poor for open 4f shells, so it melted Y in place of Dy, and only the DFT relaxation tells the two apart. There Dy is trivalent, with its 4f electrons held in the core, so their levels are left out of the gap.", "check_against_measurements": {"summary": "This method missed its check against measured shifts twice. At first, against the stack with no layer, only three of La, Al, Y, Mg and Sc had the right sign, where four were asked. The blank was brought in after that, and Ti, Ta, Sr and three lanthanides were tried, the last with Y standing in for them in the melt. Differences between layers were then 0.32 V off (root mean square), where 0.25 was allowed and predicting no change gives 0.44. Against the blank, ten of the 11 shifts were too negative, and two of the three measured as positive weren't reproduced. The most negative shift was about twice the largest reported for it, and for the four new elements with negative measured shifts, differences were no better than predicting none. So the check supports a large change's direction, and not its size. Most measured doses are unknown, and two values are inferred from abstracts. The other elements, and the gap, thickness and energy, are unchecked.", "properties": {"threshold shift": {"bar": "missed, with differences between layers 0.32 V off, where 0.25 was allowed and predicting no change gives 0.44, and two of three measured positive shifts not reproduced", "least_change_taken_as_resolved": "0.75 V"}}}, "limits": "There is no silicon channel, gate metal or fixed charge, and the layer was put at the interface by hand. The potentials have no explicit long-range electrostatics. PET-MAD's energies favour large dipoles more than r²SCAN's do, so it probably exaggerates differences between layers. The slab's free faces can set its gap. The melt's height is fixed by an assumed volume for each oxide, which the added thickness mostly repeats.", "caution": "Some of these results are doubtful; see the notes after them.", "zero_of_the_shifts": "The blank only adds HfO₂ to HfO₂, which should shift nothing, yet its vacuum step lies 0.26 ± 0.05 V from that of the stack with no layer, for an unknown cause. So the zero of these shifts is unsure by about that much, and those from the blank were mostly more negative than the measured ones.", "cells": 127, "threshold_shift_V": {"mean": -0.905, "standard_error": 0.085}, "added_thickness_angstrom": {"mean": 2.519, "standard_error": 0.026}, "slab_gap_r2SCAN_plus_HSE06_opening_eV": {"mean": 4.834, "standard_error": 0.06}, "energy_per_cation_from_crystalline_oxide_eV": {"mean": -0.606, "standard_error": 0.032}, "single_cells_shifts_V": [-1.36, -1.22, -0.57, -3.42, -0.66, -0.43, -3.09, -0.83, -0.42, -0.6, -1.63, -1.82, -1.37, -0.37, -0.01, -1.5, -1.51, -0.82, 3.04, -1.25, -0.42, -0.72, -1.95, -0.9, -0.89, -0.96, -1.64, -0.52, -0.26, -2.38, -2.35, -0.47, -0.29, 1.65, -1.12, -0.37, 0.41, -1.58, -0.77, -2.43, 0.65, -1.42, -0.96, -0.96, -0.87, -1.54, -0.91, 0.6, 0.19, -1.51, -1.09, 0.85, 0.05, -0.46, 0.67, -1.51, -2.66, -2.39, -1.3, 0.02, -0.67, -1.25, -1.07, -0.78, -0.64, -0.56, -2.17, -0.47, -1.35, -0.64, 0.03, -1.42, -1.1, -0.82, -1.17, -0.75, -0.45, -2.82, -0.5, -0.86, -1.53, -1.59, -1.23, -1.18, -1.69, -1.08, 0.08, 0.24, -1.69, -0.15, 0.65, -0.82, 0.08, 0.94, -1.59, -3.01, -1.47, -2.18, -1.53, -2.21, -2.33, -1.08, -0.38, -0.38, -0.28, -2.0, 0.55, -1.3, -1.63, 0.14, -0.9, 0.0, -1.41, -1.01, -1.01, -2.62, -1.09, -0.36, -1.24, 0.1, -0.42, -0.63, -0.68, -1.14, -0.9, 0.44, -0.52], "report": "Means over 127 cells, each ± its standard error. Learned potentials melted, quenched and relaxed them, and r²SCAN relaxed their middles further.\nLeft out: 1 because the gap was under 0.2 eV.\nThreshold shift from the blank: −0.90 ± 0.08 V. Single cells scatter by 0.95 V, with quartiles of −1.49, −0.90 and −0.42 V.\nThat is a dipole of −0.33 ± 0.03 D for each added cation, counted positive where the hafnia's side is positive.\nFrom the stack with no layer, the shift would be −0.65 ± 0.09 V. The check against measurements didn't settle which zero is better.\nFormal ionic charges on the same atoms, with no electronic screening, would give −0.91 ± 0.30 V from the blank.\nIn 3 of the cells, HSE06 at fixed atoms moves the shift by −0.01 ± 0.02 V. That isn't included.\nMeasured with Dy alone, in other stacks: about −0.25 V from a 1 nm cap, of which an unknown share reached the interface (Van Elshocht et al., Journal of Vacuum Science and Technology B 27, 209, 2009).\nMeasured with Sr alone, in other stacks: the most negative of five caps of unknown dose (Kirsch et al., Applied Physics Letters, 2008), whose shifts were 0.25 to 0.6 V in size (Sivasubramani et al., VLSI Symposium 2007).\nDy: effective coordination number 5.2, with Dy–O bonds of 2.26 Å. Of its oxygens, 45% also bind Si and 58% Hf. Its depths have a standard deviation of 2.0 Å.\nSr: effective coordination number 5.2, with Sr–O bonds of 2.54 Å. Of its oxygens, 56% also bind Si and 49% Hf. Its depths have a standard deviation of 2.1 Å.\nAgainst the stack with no layer, Si–O–Si bridges change by −2.1 ± 0.2 a cell, and oxygens on just one Si by +4.3 ± 0.4. Against the blank, whose HfO₂ itself opens about two bridges, they change by −0.1 ± 0.2 and +0.2 ± 0.3.\nThickness added to the stack with no layer: +2.52 ± 0.03 Å. The melt was held 2.63 Å taller, by an assumed 36.3 Å³ for each added cation with its oxygen, so this thickness mostly repeats an input.\nGap of the whole slab: 4.83 ± 0.06 eV, against 5.09 in the blank. It is r²SCAN's mean of 3.82 eV, plus the 1.02 eV that HSE06 adds in 3 of the cells.\nIn r²SCAN the highest filled state lies 95% on O, with 25% in the two unmelted outer layers. In r²SCAN the lowest empty state lies 53% on O, 31% on Hf, 10% on Si, with 59% in the two unmelted outer layers. A state's shares are as our DFT code divides it among the atoms, and another division would give other shares.\nEnergy to take in a cation from Dy₂O₃ (space group 206, relaxed in r²SCAN in VASP) and SrO (space group 225, relaxed in r²SCAN in VASP): −0.61 ± 0.03 eV. It includes what the fast quench leaves in the glass.\nThe learned potential is poor for open 4f shells, so it melted Y in place of Dy, and only the DFT relaxation tells the two apart. There Dy is trivalent, with its 4f electrons held in the core, so their levels are left out of the gap.\nr²SCAN's root mean square force on the melted atoms was 0.24 eV/Å before it relaxed them. The largest force left in a cell has a median of 0.10 eV/Å, and is at most 3.37.", "notes_on_the_results": {"known_limit": "Where our DFT code holds a lanthanide's 4f shell in the core, it uses pslibrary's PAW files with an added f projector. That projector was set by agreement with VASP, so a repeat in VASP isn't wholly independent. "}, "run_times": ["melt and quench of 2 cells with the learned potential PET-MAD, 64 runs (162 atoms): 2,756 to 5,917 s each on 4 vCPUs (AMD EPYC, Intel Xeon).", "r²SCAN relaxation in our DFT code, 128 runs (162 atoms): 117 to 657 s each on 16 vCPUs (AMD EPYC, Intel Xeon).", "HSE06 single point in our DFT code, 3 runs (162 atoms): 577 to 1,061 s each on 16 vCPUs (AMD EPYC, Intel Xeon)."]}